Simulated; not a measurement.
{"material": "amorphous Si₅₀Ca₃₉Mg₁₁ oxide", "family": "silicate glasses and oxynitrides", "design": {"base": "Si", "second": "Mg", "second_percent": 11, "third": "Ca", "third_percent": 39, "fourth": null, "fourth_percent": 0, "nitrogen": 0}, "nominal_atomic_percent": {"Ca": 15.6, "Mg": 4.4, "O": 60.0, "Si": 20.0}, "method": "One cell of this glass, which learned potentials quenched from the melt and DFT then relaxed. One cell's values scatter about the glass's. Springs kept the hot anions from pairing. So fast a quench leaves more disorder than a real glass has, and the composition may really crystallise or unmix. VASP then calculated the cells in r²SCAN+rVV10 at one k-point, without spin. A cell counts as relaxed if no force is over 0.15 eV/Å. A learned potential proposes how the ions follow a strain or a field, and directions in which it slides are pinned. That can leave one cell's modulus a fifth too high. The moduli are Voigt's averages, an upper bound. Neighbours are counted within 1.32 times the cation's usual distance to its three nearest anions, and their means are over the cations. The mean bond length averages each kind of bond's median. The formation energy is from the elements' crystals and molecules, whose runs had their own cutoff and k-meshes, with no correction. The electrons' responses are plain r²SCAN's. The spectrum is of independent electrons on a finer mesh, with the empty bands raised by HSE06's shift. Tauc's line is fitted where α is 30,000 to 200,000 per cm, and no gap is given where it ends well below the cells' lowest transitions. The index is at 633 nm, from ε∞ in a finite field, with that spectrum's dispersion.", "check_against_measurements": {"summary": "Against measurements on dense films and bulk glasses of oxides and oxynitrides, this method's mean error, and its root-mean-square error in a change, were: density 1% low and 5% (45 cases); Young's modulus 18% low and 21% (29 cases); index 1% high and 3% (34 cases); dielectric constant κ 3% low and 37% (76 cases); Tauc gap 13% low and 23% (31 cases, and 1 with no value). Over amorphous materials of all sorts, they were 1% high and 2% for 50 bond lengths, and 1% high and 13% for 53 coordination numbers. No formation energy or thermal conductivity was compared.", "properties": {"density": {"bar": "met", "least_change_taken_as_resolved": "12%"}, "Young's modulus": {"bar": "missed, with an error in a change of 21% (23% among films), against a bar of 11% and 64% for predicting no change", "least_change_taken_as_resolved": "26%"}, "refractive index": {"bar": "missed, with an error in a change of 4.1% among films, against a bar of 3.5% and 19% for predicting no change", "least_change_taken_as_resolved": "7%"}, "dielectric constant κ": {"bar": "missed, with an error in a change of 37% (45% among films), against a bar of 15% and 90% for predicting no change", "least_change_taken_as_resolved": "45%"}, "Tauc gap": {"bar": "missed, with an error in a change of 23%, against a bar of 9% and 39% for predicting no change", "least_change_taken_as_resolved": "26%"}, "mean bond length": {"bar": "missed, with an error in a change of 2.7% among films, against a bar of 2% and 22% for predicting no change", "least_change_taken_as_resolved": "4%"}, "mean coordination number": {"bar": "missed, with an error in a change of 13% (15% among films), against a bar of 10% and 69% for predicting no change", "least_change_taken_as_resolved": "17%"}}}, "atoms_in_the_cell": {"Ca": 15, "Mg": 5, "O": 60, "Si": 20}, "density_g_per_cm3": 2.656, "youngs_modulus_gpa": 70.796, "mean_coordination": 4.825, "mean_bond_length_angstrom": 2.022, "formation_energy_ev_per_atom": -3.148, "static_dielectric_constant": 7.405, "refractive_index": 1.597, "tauc_gap_ev": 6.124, "bulk_modulus_gpa": 63.407, "shear_modulus_gpa": 26.941, "electronic_dielectric_constant": 2.511, "hse06_gap_between_levels_at_gamma_ev": 5.281, "failures": [], "structure_from_the_learned_potential": {"cubic_cell_side_angstrom": 11.233, "positions_angstrom": {"Ca": [[3.629, 0.624, 10.002], [6.756, 7.63, 8.173], [9.029, 0.145, 3.338], [10.371, 4.319, 9.865], [0.744, 8.877, 3.393], [11.163, 0.333, 0.257], [4.188, 7.281, 2.395], [9.33, 0.93, 8.861], [3.33, 1.916, 6.378], [4.65, 4.995, 7.072], [1.618, 4.288, 4.166], [7.612, 6.492, 2.526], [5.294, 0.92, 3.219], [6.49, 10.526, 0.281], [7.362, 4.279, 8.964]], "Mg": [[3.907, 6.476, 9.619], [10.256, 3.416, 2.436], [7.933, 2.093, 5.695], [3.114, 9.018, 10.905], [9.423, 7.58, 4.979]], "O": [[0.124, 11.066, 2.961], [1.965, 8.635, 7.285], [7.707, 6.525, 4.724], [8.372, 4.107, 2.579], [0.758, 7.309, 1.467], [9.531, 6.213, 0.907], [4.081, 9.75, 6.493], [7.608, 1.6, 7.559], [8.363, 9.326, 4.359], [0.145, 8.179, 5.454], [1.147, 8.397, 10.294], [5.798, 0.821, 9.475], [8.265, 4.04, 5.591], [8.676, 6.048, 9.641], [9.85, 8.329, 10.522], [7.56, 7.766, 0.13], [4.073, 2.704, 4.391], [8.532, 0.331, 10.966], [10.885, 3.509, 5.635], [2.41, 1.655, 8.462], [6.083, 8.19, 3.229], [5.839, 6.319, 9.88], [0.091, 2.009, 9.965], [9.696, 1.83, 1.449], [1.158, 6.191, 7.103], [5.126, 8.556, 11.232], [1.135, 1.287, 5.098], [5.761, 4.694, 5.016], [3.636, 5.219, 3.508], [3.076, 5.112, 8.662], [4.494, 0.042, 1.244], [9.904, 6.009, 6.143], [7.045, 10.574, 2.493], [5.705, 3.651, 2.628], [7.099, 2.056, 1.262], [2.57, 4.12, 6.334], [0.748, 2.494, 2.89], [0.615, 5.733, 10.572], [9.655, 1.223, 5.278], [2.884, 9.227, 2.252], [2.143, 10.871, 0.377], [7.301, 1.942, 3.846], [2.954, 7.016, 0.019], [6.673, 9.609, 7.256], [4.331, 7.529, 7.961], [5.769, 6.229, 1.278], [2.631, 0.531, 3.002], [6.818, 5.666, 7.117], [10.878, 10.482, 9.492], [3.491, 9.768, 9.137], [5.914, 10.428, 4.764], [11.215, 5.079, 2.666], [5.428, 3.035, 7.934], [8.566, 2.919, 10.419], [9.405, 3.887, 7.865], [0.842, 3.81, 8.309], [11.209, 1.51, 7.414], [10.813, 8.143, 8.089], [5.313, 0.71, 6.786], [10.048, 7.481, 3.097]], "Si": [[6.063, 1.539, 8.06], [7.197, 5.316, 5.583], [1.117, 1.038, 3.424], [10.994, 1.865, 5.846], [0.923, 2.194, 8.613], [3.482, 8.906, 7.765], [6.0, 7.178, 0.026], [4.721, 4.087, 3.858], [6.881, 9.481, 3.711], [8.944, 7.041, 10.834], [10.996, 8.907, 9.511], [1.891, 4.852, 7.631], [9.708, 4.482, 6.417], [8.466, 1.826, 0.36], [10.696, 6.458, 2.061], [0.661, 7.744, 6.917], [7.212, 3.018, 2.609], [1.334, 6.974, 11.166], [5.594, 10.342, 6.379], [3.039, 10.754, 1.735]]}}, "structure_relaxed_by_dft": {"cubic_cell_side_angstrom": 11.196, "positions_angstrom": {"Ca": [[3.624, 0.657, 9.999], [6.744, 7.604, 8.162], [9.0, 0.169, 3.305], [10.335, 4.301, 9.839], [0.722, 8.86, 3.378], [11.103, 0.307, 0.269], [4.151, 7.254, 2.403], [9.302, 0.926, 8.825], [3.297, 1.859, 6.333], [4.639, 4.955, 7.068], [1.605, 4.287, 4.17], [7.598, 6.507, 2.525], [5.272, 0.93, 3.168], [6.478, 10.472, 0.244], [7.325, 4.281, 8.96]], "Mg": [[3.908, 6.426, 9.607], [10.214, 3.421, 2.449], [7.894, 2.081, 5.671], [3.123, 8.996, 10.811], [9.378, 7.574, 4.972]], "O": [[0.13, 11.045, 2.931], [1.96, 8.581, 7.273], [7.671, 6.521, 4.708], [8.336, 4.13, 2.557], [0.747, 7.306, 1.455], [9.509, 6.177, 0.891], [4.082, 9.666, 6.423], [7.586, 1.549, 7.519], [8.344, 9.306, 4.333], [0.144, 8.146, 5.427], [1.174, 8.358, 10.23], [5.799, 0.805, 9.476], [8.236, 4.031, 5.572], [8.666, 6.055, 9.58], [9.851, 8.32, 10.515], [7.546, 7.739, 0.129], [4.047, 2.688, 4.369], [8.518, 0.323, 10.934], [10.857, 3.509, 5.63], [2.411, 1.65, 8.434], [6.043, 8.184, 3.224], [5.841, 6.235, 9.86], [0.088, 1.991, 9.955], [9.648, 1.831, 1.467], [1.157, 6.147, 7.052], [5.118, 8.511, 11.128], [1.139, 1.289, 5.078], [5.732, 4.673, 5.004], [3.602, 5.22, 3.511], [3.065, 5.078, 8.645], [4.476, 11.192, 1.215], [9.855, 6.006, 6.149], [7.026, 10.555, 2.462], [5.663, 3.655, 2.606], [7.056, 2.064, 1.246], [2.568, 4.072, 6.318], [0.743, 2.511, 2.881], [0.623, 5.708, 10.538], [9.621, 1.227, 5.242], [2.854, 9.191, 2.309], [2.118, 10.794, 0.375], [7.27, 1.955, 3.823], [2.961, 6.992, 0.045], [6.663, 9.573, 7.241], [4.33, 7.504, 7.976], [5.75, 6.219, 1.297], [2.638, 0.559, 2.971], [6.788, 5.652, 7.1], [10.855, 10.455, 9.44], [3.491, 9.79, 9.07], [5.922, 10.438, 4.748], [11.182, 5.079, 2.687], [5.442, 3.028, 7.939], [8.536, 2.917, 10.383], [9.36, 3.855, 7.85], [0.824, 3.789, 8.291], [11.169, 1.492, 7.394], [10.769, 8.097, 8.061], [5.261, 0.691, 6.805], [9.985, 7.469, 3.078]], "Si": [[6.051, 1.519, 8.054], [7.165, 5.305, 5.564], [1.124, 1.053, 3.402], [10.956, 1.861, 5.828], [0.917, 2.172, 8.596], [3.479, 8.876, 7.73], [5.991, 7.135, 0.021], [4.688, 4.078, 3.847], [6.861, 9.471, 3.691], [8.938, 7.029, 10.791], [10.98, 8.88, 9.468], [1.884, 4.814, 7.606], [9.669, 4.471, 6.41], [8.43, 1.822, 0.361], [10.659, 6.444, 2.056], [0.654, 7.699, 6.887], [7.176, 3.035, 2.59], [1.343, 6.951, 11.131], [5.582, 10.306, 6.356], [3.018, 10.695, 1.735]]}}, "run_times": ["melt and quench on the learned potential PET-MAD-S 1.6 (with VASP's single points, to correct its pressure), 6 runs (100 atoms): 6,251 to 7,120 s each on 4 vCPUs (AMD EPYC).", "r²SCAN+rVV10 relaxation in VASP, 6 runs (100 atoms): 255 to 1,038 s each on 16 vCPUs (AMD EPYC, Intel Xeon).", "r²SCAN response to a field in VASP, 4 runs (100 atoms): 1,024 to 2,214 s each on 16 vCPUs (AMD EPYC, Intel Xeon).", "r²SCAN+rVV10 force constants in VASP, 4 runs (100 atoms): 501 to 854 s each on 16 vCPUs (AMD EPYC, Intel Xeon).", "r²SCAN+rVV10 elastic constants in VASP, 6 runs (100 atoms): 884 to 1,350 s each on 16 vCPUs (AMD EPYC, Intel Xeon).", "HSE06 levels in VASP, 4 runs (100 atoms): 162 to 430 s each on 16 vCPUs (AMD EPYC, Intel Xeon).", "r²SCAN optical spectrum in VASP, 4 runs (100 atoms): 575 to 1,032 s each on 16 vCPUs (AMD EPYC, Intel Xeon)."]}